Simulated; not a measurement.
{"formula": "Y2CdSe4", "space_group": "Fd-3m", "property": "infrared spectrum", "method": {"name": "r²SCAN+rVV10, from the harmonic vibrations at Γ and the Born charges, with the response to a field in r²SCAN", "program": "dft", "known_error": "In our tests of r²SCAN on 200 measured infrared and Raman lines of 41 crystals, half of the frequencies were within 1.6% and nine in ten within 7%, soft ones worst, but no intensity was compared with a measurement."}, "notes": ["By symmetry, the optical modes are A1g + Eg + 3T2g, seen in Raman spectra alone; 4T1u, seen in infrared spectra alone; and 2A2u + 2Eu + T1g + 2T2u, seen in neither.", "Only a few kinds of bond are examined in naming a mode's motion, so it may also stretch others.", "The lines are at their harmonic, transverse frequencies. Stability away from Γ wasn't calculated. Intensities are areas, averaged over directions and for a mole of the formula as it's written. A relative one has the largest as 100, and is null where symmetry forbids the line. Only the main shares of the kinetic energy are given."], "caution": "The crystal's structure or ground state is in some doubt; see the notes after the results.", "values": {"infrared_active_lines": 4, "strongest_line_cm-1": 160, "its_intensity_km_per_mol": 1557, "total_intensity_km_per_mol": 2043, "highest_polar_longitudinal_frequency_cm-1": 246, "lines": [{"frequency_cm-1": 47, "symmetry": "T2u", "relative_intensity": null, "raman_active": false, "kinetic_energy": "Se 52%, Y 48%"}, {"frequency_cm-1": 62, "symmetry": "T1u", "relative_intensity": 3, "raman_active": false, "kinetic_energy": "Cd 42%, Se 39%, Y 19%"}, {"frequency_cm-1": 84, "symmetry": "T2g", "relative_intensity": null, "raman_active": true, "kinetic_energy": "Cd 82%, Se 18%"}, {"frequency_cm-1": 87, "symmetry": "Eu", "relative_intensity": null, "raman_active": false, "kinetic_energy": "Y 55%, Se 45%"}, {"frequency_cm-1": 121, "symmetry": "T1g", "relative_intensity": null, "raman_active": false, "kinetic_energy": "Se 100%"}, {"frequency_cm-1": 123, "symmetry": "Eg", "relative_intensity": null, "raman_active": true, "kinetic_energy": "Se 100%"}, {"frequency_cm-1": 150, "symmetry": "T2g", "relative_intensity": null, "raman_active": true, "kinetic_energy": "Se 97%"}, {"frequency_cm-1": 156, "symmetry": "T1u", "relative_intensity": 0, "raman_active": false, "kinetic_energy": "Se 44%, Cd 31%, Y 25%", "motion": "stretches Cd–Se"}, {"frequency_cm-1": 157, "symmetry": "T2u", "relative_intensity": null, "raman_active": false, "kinetic_energy": "Y 52%, Se 48%"}, {"frequency_cm-1": 160, "symmetry": "T1u", "relative_intensity": 100, "raman_active": false, "kinetic_energy": "Y 61%, Se 32%"}, {"frequency_cm-1": 169, "symmetry": "Eu", "relative_intensity": null, "raman_active": false, "kinetic_energy": "Se 55%, Y 45%"}, {"frequency_cm-1": 171, "symmetry": "A2u", "relative_intensity": null, "raman_active": false, "kinetic_energy": "Se 69%, Y 31%"}, {"frequency_cm-1": 186, "symmetry": "T2g", "relative_intensity": null, "raman_active": true, "kinetic_energy": "Se 85%", "motion": "stretches Cd–Se"}, {"frequency_cm-1": 207, "symmetry": "A1g", "relative_intensity": null, "raman_active": true, "kinetic_energy": "Se 100%", "motion": "stretches Cd–Se"}, {"frequency_cm-1": 215, "symmetry": "T1u", "relative_intensity": 27, "raman_active": false, "kinetic_energy": "Y 67%, Se 33%"}, {"frequency_cm-1": 238, "symmetry": "A2u", "relative_intensity": null, "raman_active": false, "kinetic_energy": "Y 69%, Se 31%"}]}, "structure": {"origin_choice": 2, "cell": {"a": 11.681}, "sites": [["Y", "16c", 0, 0, 0], ["Cd", "8b", 0.375, 0.375, 0.375], ["Se", "32e", 0.2439, 0.2439, 0.2439]], "relaxed_in": "r²SCAN+rVV10", "starting_structure": "a calculated one from the Materials Project"}, "ground_state": {"method": "r²SCAN+rVV10", "program": "dft", "energy_above_hull_meV_per_atom": 3, "magnetic_order": "none"}, "notes_on_the_results": {"notes": ["The Born charges, as means over directions and each element's atoms, are 3.66 for Y, 2.70 for Cd and −2.51 for Se. A flat surface's strongest phonon polariton, at which the permittivity is −1, lies at 240 cm⁻¹, and most of its motion is that of lines of higher frequency than the one at 160 cm⁻¹.", "The remaining notes are on the crystal's structure and ground state.", "At its size, the gap in r²SCAN+rVV10 is typically 20 to 40% too narrow, by our tests, and can be under half the real one."]}, "run_times": {"this_property": ["r²SCAN+rVV10 finite-difference Γ-point phonons with their ground state (14 atoms, 4×4×4 k-mesh): 42 s on 16 vCPUs (AMD EPYC).", "r²SCAN DFPT permittivity and Born charges with their ground state (14 atoms, 4×4×4 k-mesh, further k-points of its own for the field's response): 26 s on 16 vCPUs (AMD EPYC).", "Together these used 18 vCPU-minutes."]}}